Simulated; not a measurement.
{"formula": "BaZr(BO3)2", "space_group": "R-3", "property": "band gap", "method": {"name": "HSE06, without phonons or spin–orbit coupling, but for the values that name the coupling", "program": "dft"}, "notes": ["Coordinates of k are in the reciprocal axes of the conventional cell."], "values": {"band_gap_eV": 6.06, "gap_type": "direct", "valence_top_at": "zone-boundary point k = (0, 0, 1.5)", "conduction_bottom_at": "zone-boundary point k = (0, 0, 1.5)", "least_direct_gap_eV": 6.06, "band_gap_with_spin_orbit_eV": 6.05}, "structure": {"cell": {"a": 5.182, "c": 16.957}, "sites": [["Ba", "3a", 0, 0, 0], ["Zr", "3b", 0, 0, 0.5], ["B", "6c", 0, 0, 0.2384], ["O", "18f", 0.0345, 0.4619, 0.9066]], "relaxed_in": "r²SCAN", "starting_structure": "a calculated one from the Alexandria database"}, "ground_state": {"method": "r²SCAN", "program": "dft", "energy_above_hull_meV_per_atom": 0, "band_gap_eV": 4.88, "magnetic_order": "none"}, "notes_on_the_results": {"notes": ["The gap with spin–orbit coupling is HSE06's, less the 0.01 eV that the coupling takes from the gap in r²SCAN on this structure."], "on_the_method": {"known_error": "In our tests on 19 crystals other than halides to which it gave over 6 eV, HSE06 missed the measured gap, mostly an edge of absorption, by 0.65 eV on average, and was usually too narrow."}}, "run_times": {"this_property": ["HSE06 single point with band energies (10 atoms, 50 k-points, bands at 2 k-points): 9 s on 16 vCPUs (AMD EPYC).", "r²SCAN+SOC single point with band energies (10 atoms, 81 k-points, with a search for the band edges over many further k-points): 10 s on 16 vCPUs (AMD EPYC).", "Together these used 5.1 vCPU-minutes.", "Of these, the runs added for a study of the band edges with spin–orbit coupling (methods run: r²SCAN+SOC) used 2.7 vCPU-minutes.", "A calculation may also rest on runs that weren't added for it."]}}